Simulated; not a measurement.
{"formula": "W2C", "space_group": "Pbcn", "property": "dilute substitutional solute", "of": {"solute": "Ga"}, "method": {"name": "r²SCAN supercell, relaxed in a fixed cell and corrected for its strain", "program": "dft", "known_error": "In pure non-magnetic metals, plain r²SCAN missed 22 measured heats of solution by 0.13 eV on average and up to 0.5, 32 changes of volume by 0.6 Å³ and up to 3.8, with transition metals' the worst, and 18 bindings with a vacancy by 0.07 eV and up to 0.2, and all three heats at saturation were 0.3 to 0.7 eV too high; no compound was checked."}, "notes": ["One atom of Ga took the place of one of W or C in a supercell of 48 atoms that repeats every 9.3 Å, and the atoms were relaxed in the fixed cell. Each of two unlike sites was calculated.", "No site between the atoms was calculated. Each relaxation kept its starting symmetry, so a lower form with less would have been missed. Zero-point motion and the entropy of vibrations are left out.", "The values leave out spin–orbit coupling."], "values": {"replaces": "W", "heat_of_solution_from_its_element_eV": 1.88, "chemical_potential_of_the_replaced_atom_for_that_heat_from_its_element_eV": 0.0, "heat_of_solution_at_saturation_eV": 1.99, "change_of_volume_Å3_per_solute_atom": 0.0}, "structure": {"cell": {"a": 4.716, "b": 6.079, "c": 5.207}, "sites": [["W", "8d", 0.244, 0.1232, 0.0811], ["C", "4c", 0, 0.3788, 0.25]], "relaxed_in": "r²SCAN", "starting_structure": "a calculated one from the Materials Project"}, "ground_state": {"method": "r²SCAN", "program": "dft", "energy_above_hull_meV_per_atom": 110, "magnetic_order": "none"}, "notes_on_the_results": {"notes": ["Its heat of solution on W is 1.88 eV, counted from α-Ga (space group Cmce). That is for the growth of the host that favours the solute most, with a chemical potential, counted from the element at 0 K, of 0.00 eV for W, in equilibrium with solid WC from the Materials Project. It would be 4.73 eV on C, in the growth that favours each. At saturation the heat on W is 1.99 eV, with chemical potentials, counted from the elements at 0 K, of −0.11 eV for Ga and 0.00 eV for W, in equilibrium with solid WC from the Materials Project and solid WGa₄ (structure by analogy). That heat depends on how stable solid WGa₄ really is, for which only a predicted structure was used. The higher that is, the less dissolves. The host lies 110 meV per atom above its competing phases, which set the chemical potentials. Its own atoms' are on average that much higher, and one element's may be several times that, which would shift the heats.", "Relaxing moves the nearest atoms: 3 C by under 0.01 Å on average. By the cell's stress and the host's bulk modulus, each atom of Ga would hardly change the crystal's volume, by 0.0 Å³. No moment was put on the solute."]}, "run_times": {"this_property": ["Choice of a supercell: 2 s on 16 vCPUs (AMD EPYC).", "r²SCAN single point, 7 runs: from 10 s (12 atoms, 1,024 k-points) to 5.4 min (48 atoms, 256 k-points) on 16 vCPUs (AMD EPYC), summing to 11 min.", "r²SCAN relaxation in a fixed cell, 4 runs (48 atoms, 3×3×3 k-mesh): from 35 s (5 steps) to 50 s (7 steps) on 16 vCPUs (AMD EPYC), summing to 2.8 min.", "Together these used 3.6 vCPU-hours.", "Its runs, timed or not, include those on the perfect crystal, but not any shared ones behind its elements' energies and its competing phases."]}}